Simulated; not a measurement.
{"formula": "RbH2PO2", "space_group": "Pnma", "property": "point defect", "of": {"defect": "interstitial Rb"}, "method": {"name": "r²SCAN supercell at one k-point, searched from several starting structures in PBEsol, corrected for its size, and set against HSE06's band edges", "program": "VASP 6.6.1, with our DFT code for the band edges and the permittivity, and pydefect 0.10.1 for the correction"}, "notes": ["Charges from +1 to −1 were calculated, in a supercell of 48 atoms whose images lie 9.9 Å apart. There, at one mean-value k-point, away from Γ, VASP relaxed four defect structures with PBEsol, and then, with r²SCAN, the best at each charge that the defect held. A relaxation stops, often at its first step in the second functional, once it is predicted to gain under 4 meV more in the first or 8 meV in the second, and that gain is counted. One that runs out of steps may have up to 50 meV left. The size correction (after Kumagai and Oba) uses a static permittivity of 4.4 to 4.8 by axis.", "Only its likeliest places were calculated, so a lower one may have been missed.", "The remaining notes are on the crystal's structure and ground state.", "The gap in r²SCAN is typically 20 to 30% too narrow, by our tests."], "caution": "Some of these results are doubtful; see the notes after them.", "structure": {"cell": {"a": 7.887, "b": 6.444, "c": 7.528}, "sites": [["Rb", "4c", 0.1293, 0.25, 0.1394], ["H", "4c", -0.0177, 0.25, 0.5547], ["H", "4c", 0.2613, 0.25, 0.5509], ["P", "4c", 0.1232, 0.25, 0.6725], ["O", "8d", 0.1251, 0.0492, 0.7746]], "relaxed_in": "r²SCAN", "starting_structure": "a measured one from the Crystallography Open Database"}, "values": {"stable_charges": null, "transition_levels": null, "formation_energy_with_fermi_level_at_valence_band_top_eV": null, "formation_energy_with_fermi_level_in_mid_gap_eV": null}, "ground_state": {"method": "r²SCAN", "program": "our DFT code", "energy_above_hull_meV_per_atom": 37, "magnetic_order": "none"}, "notes_on_the_results": {"notes": ["The band edges are HSE06's, by our DFT code, 6.8 eV apart. Aligned by the mean electrostatic potential, HSE06's valence-band top lies 0.68 eV below r²SCAN's, and its conduction-band bottom 0.31 eV above r²SCAN's, whose gap is 5.79 eV with the supercell's settings. Unless it is said below, a deep level stays put while those edges move, so its depth changes by that edge's shift.", "The defect's levels aren't settled, since at a charge of +1 and −1 the whole cell rearranged. Started from the same rearrangement, the perfect supercell gains nothing that matters in PBEsol, so the rearrangement is the defect's own, and reaches too far for this cell.", "These further numbers aren't settled. States at a charge of +1 and −1 aren't counted, since the whole cell rearranged. If they are counted, then by r²SCAN's own states, at +1 and −1, (+1/−1) lies 1.62 eV below the conduction-band bottom. The formation energy in mid-gap is then 1.62 eV, under the conditions of growth that favour the defect most."], "on_the_method": {"known_error": "This sort of defect wasn't checked systematically, but donors' levels deeper than 0.1 eV were 0.4 eV from measured ones on average, and anion vacancies' 0.6 eV; formation energies were 0.5 eV off for Schottky and Frenkel pairs, nearly all in halides, and a like calculation of neutral oxygen vacancies was 0.8 eV off."}}, "run_times": {"this_property": ["Our DFT code, r²SCAN single point (24 atoms, 36 k-points): 13 s on 4 vCPUs (Intel Xeon).", "Our DFT code, HSE06 single point with band energies (24 atoms, 3×3×3 k-mesh, bands at 5 k-points): 2.6 min on 16 vCPUs (Intel Xeon).", "Our DFT code, r²SCAN single point with band energies (24 atoms, 54 k-points, bands at 4 k-points): 18 s on 4 vCPUs (Intel Xeon).", "Our DFT code, r²SCAN DFPT Γ-point phonons, permittivity and Born charges with their ground state (24 atoms, 36 k-points, further k-points of its own for the field's response): 31 s on 16 vCPUs (AMD EPYC).", "pydefect, finite-size charge corrections, 7 runs: 2 to 3 s each on 4 vCPUs (AMD EPYC), summing to 17 s.", "Its runs, timed or not, include those on the perfect crystal, and any on an element, but not those behind its hull of competing phases."]}}